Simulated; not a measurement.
{"formula": "CaPtAu2Ga4", "space_group": "R-3m", "property": "relaxed structure and formation energy", "method": {"name": "r²SCAN", "program": "dft", "known_error": "On alloys and other crystals with few anions or none in our tests, it missed measured formation enthalpies by 0.05 eV per atom and volumes by 1.5% on average. Its competing phases and elements may have used any of our builds. Put on one zero, their energies agreed within 0.13 meV per atom in nine of ten, but about one magnetic run in fifty ended in another state."}, "notes": ["A learned potential took the relaxation's first steps, and DFT finished it. No distortion of lower symmetry was looked for, except any that an order of spins or orbitals brings, so the crystal may be unstable against one.", "The values with spin–orbit coupling rest on a further run, with no atom moved. All the others leave it out.", "The hull is built from a list of measured and predicted phases of these elements, in the same method. Most of those were relaxed by a learned potential and then loosely by DFT, which in a few left the potential's cell as it was.", "In our tests the cohesive energies of 22 transition metals missed by 0.4 eV per atom on average, and a compound carries its elements' errors in proportion.", "The states at the Fermi level are averaged over about 0.1 eV.", "A label such as Ga1 counts that element's sites, in the structure's order.", "The formation energy is relative to fcc Ca, fcc Pt, fcc Au and α-Ga.", "Our list of phases has no other structure of this formula, so none was compared."], "structure": {"cell": {"a": 4.303, "c": 29.478}, "sites": [["Ca", "3a", 0, 0, 0], ["Pt", "3b", 0, 0, 0.5], ["Au", "6c", 0, 0, 0.2707], ["Ga", "6c", 0, 0, 0.139], ["Ga", "6c", 0, 0, 0.4132]], "relaxed_in": "r²SCAN", "before_relaxation": {"source": "a calculated one from the Alexandria database", "space_group": "R-3m", "cell": {"a": 4.396, "c": 28.76}, "sites": [["Ca", "3a", 0, 0, 0], ["Pt", "3b", 0, 0, 0.5], ["Au", "6c", 0, 0, 0.2678], ["Ga", "6c", 0, 0, 0.1371], ["Ga", "6c", 0, 0, 0.41]]}}, "values": {"formation_energy_eV_per_atom": -0.498, "energy_above_hull_meV_per_atom": 117, "cohesive_energy_eV_per_atom": 3.74, "band_gap_eV": 0.0, "states_at_fermi_level_per_eV_per_atom": 0.36, "unenhanced_sommerfeld_coefficient_mJ_per_K2_per_mol_of_atoms": 0.84, "density_g_per_cm3": 9.57, "volume_Å3_per_atom": 19.7, "magnetic_order": "none", "formation_energy_with_spin_orbit_eV_per_atom": -0.495, "band_gap_with_spin_orbit_eV": 0.0, "states_at_fermi_level_with_spin_orbit_per_eV_per_atom": 0.37, "dimensions_of_bonding": 3, "is_polar": false, "nearest_neighbours_Å": {"Au–Ga": 2.54, "Pt–Ga": 2.56, "Ca–Au": 3.1}, "neighbours": {"Ca": "6 Au at 3.10 Å and 6 Ga at 3.42 Å", "Pt": "8 Ga (2 at 2.56 and 6 at 2.61 Å) [cube]", "Au": "6 Ga (3 at 2.54 and 3 at 3.35 Å) and 3 Ca at 3.10 Å", "Ga1": "3 Pt at 2.61 Å, 6 Ga (3 at 2.97 and 3 at 3.04 Å) and 3 Au at 3.35 Å", "Ga2": "3 Au at 2.54 Å, 1 Pt at 2.56 Å, 3 Ga at 3.04 Å and 3 Ca at 3.42 Å"}, "shortest_distances_of_other_pairs_Å": {"Pt–Au": 3.95}, "lowest_mixture_of_other_formulas": [{"formula": "CaAu2Ga2", "space_group": "P4/nmm", "share_of_atoms": 0.625, "formation_energy_eV_per_atom": -0.605, "structure_is_by_analogy": true}, {"formula": "PtGa2", "space_group": "Fm-3m", "share_of_atoms": 0.375, "formation_energy_eV_per_atom": -0.63, "structure_is_from": "the Materials Project"}], "energy_above_that_mixture_meV_per_atom": 117}, "notes_on_the_results": {"notes": ["No lower state came from starting with parallel spins."]}, "run_times": {"relaxation_and_ground_state": ["The learned potential PET-MAD, first guess at the structure, which DFT may not use (8 atoms): 11 s on 4 vCPUs (Intel Xeon).", "r²SCAN single point, 5 runs (8 atoms): from 8 s (256 k-points, light settings) to 17 s (256 k-points, spin-polarised, light settings) on 4 vCPUs (Intel Xeon), summing to 67 s.", "r²SCAN relaxation (8 atoms, 338 k-points, 5 steps): 10 s on 16 vCPUs (Intel Xeon).", "r²SCAN single point with band energies (8 atoms, 392 k-points, bands at 156 k-points): 9 s on 16 vCPUs (AMD EPYC).", "r²SCAN single point with density of states (8 atoms, 121 k-points, 968-point k-mesh for the density of states): 17 s on 4 vCPUs (Intel Xeon).", "r²SCAN+SOC single point with density of states (8 atoms, 121 k-points, 968-point k-mesh for the density of states): 33 s on 16 vCPUs (Intel Xeon).", "Together these used 20 vCPU-minutes."]}}